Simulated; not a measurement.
{"formula": "Sr2GaSbTe5", "space_group": "Cmc2_1", "property": "spontaneous polarisation and its reversal", "method": {"name": "r²SCAN+rVV10, with a search for a non-polar structure from which the Berry phase could be followed, at 0 K", "program": "The DFT code, with our own scripts for that search", "known_error": "In our tests on eight crystals a second program repeated the reference's energy within about 4 meV per atom, but those references all had sound paths to their crystals, and lay less than 200 meV per atom above them."}, "notes": ["The reference was relaxed with its symmetry held, and is given with its own axes, origin and order of sites.", "The search went on to far references, which take a large shear, or a shift of over 1.2 Å for some atom or 0.56 Å as a root mean square.", "References were sought only in the crystal's primitive cell. An antipolar order that needs a larger cell wasn't tried, and could lie far lower, even below the crystal.", "The values leave out spin–orbit coupling.", "The remaining notes are on the crystal's structure and ground state.", "Without spin–orbit coupling, a narrow gap in r²SCAN+rVV10 of a compound of Sb, Te, Hg or Tl can be too wide as well as too narrow."], "caution": "Some of these results are doubtful; see the notes after them.", "structure": {"cell": {"a": 4.377, "b": 19.837, "c": 13.618}, "sites": [["Sr", "4a", 0, 0.1121, 0], ["Sr", "4a", 0, 0.1256, 0.3669], ["Ga", "4a", 0, 0.4371, 0.2471], ["Sb", "4a", 0, 0.211, 0.6586], ["Te", "4a", 0, 0.0448, 0.6359], ["Te", "4a", 0, 0.2824, 0.0071], ["Te", "4a", 0, 0.3122, 0.3202], ["Te", "4a", 0, 0.3556, 0.6813], ["Te", "4a", 0, 0.4971, 0.911]], "relaxed_in": "r²SCAN+rVV10", "starting_structure": "a calculated one from the Alexandria database"}, "values": {"spontaneous_polarisation_μC_per_cm2": null, "switching_barrier_upper_bound_meV_per_atom": null, "polar_well_depth_upper_bound_meV_per_atom": null, "ideal_switching_field_upper_bound_MV_per_cm": null, "reference_energy_above_the_crystal_meV_per_atom": 122, "reference_structure": {"space_group": "Cmcm", "cell": {"a": 4.574, "b": 19.815, "c": 13.134}, "sites": [["Sr", "8f", 0, 0.3951, 0.0611], ["Ga", "4c", 0, 0.1041, 0.25], ["Sb", "4c", 0, 0.7284, 0.25], ["Te", "4a", 0, 0, 0], ["Te", "4c", 0, 0.5361, 0.25], ["Te", "4c", 0, 0.8678, 0.25], ["Te", "8f", 0, 0.1998, 0.0965]]}}, "ground_state": {"method": "r²SCAN+rVV10", "program": "dft", "energy_above_hull_meV_per_atom": 15, "magnetic_order": "none"}, "notes_on_the_results": {"notes": ["No polarisation or barrier is given. The reference is a non-polar structure halfway to the reversed crystal, but it has no gap, or one under 0.15 eV, in r²SCAN+rVV10 (whose gaps are usually too narrow). Each atom is taken straight to a nearby place of its kind in the reversed copy, so routes on which a group turns far, and most on which layers slide, aren't tried.", "With no path to it, a reference this high says little of how firmly the crystal is polar, and no depth is given for the polar well.", "A far one, in space group C2/c, lies 214 meV per atom above the crystal. It gives no polarisation, since it has no gap, or one under 0.15 eV, in r²SCAN+rVV10 (whose gaps are usually too narrow)."]}, "run_times": {"this_property": ["r²SCAN+rVV10 relaxation, 7 runs (18 atoms): from 18 s (30 k-points, 2 steps) to 96 s (160 k-points, 6 steps) on 16 vCPUs (Intel Xeon), summing to 6.6 min.", "r²SCAN+rVV10 single point, 3 runs (18 atoms): from 25 s (72 k-points) to 44 s (160 k-points) on 16 vCPUs (Intel Xeon), summing to 95 s.", "The learned potential PET-OMat, screening of polarisation-switching paths (18 atoms, 2 paths): 17 s on 4 vCPUs (AMD EPYC).", "Together these used 2.2 vCPU-hours."]}}